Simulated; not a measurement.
{"formula": "CrAm2SbO7", "space_group": "Imma", "property": "effective masses", "method": {"name": "r²SCAN+U without spin–orbit coupling or phonons, as the bare bands' conductivity masses, averaged over each edge's carriers at 300 K", "program": "The DFT code and BoltzTraP2 26.3.1", "known_error": "We have no test on magnets or on bands as narrow as its electrons', whose masses depend strongly on the functional and the U, and whose real carriers often hop as small polarons."}, "notes": ["A carrier's mass is the harmonic mean over directions.", "The distance to the next band is the least at one k-point, among the states within 0.1 eV of the edge.", "A density-of-states mass is that of one band with both spins which would hold as many carriers.", "The moments are held in their order, which a real crystal may have lost at 300 K. Another order, even of nearly the same energy, can halve or double a heavy mass.", "These masses can depend strongly on the U, and with the same U two codes differed by a quarter in one of our tests. Real carriers in such a crystal may hop as small polarons, which are left out.", "In reality an actinide's 5f bands are much changed by spin–orbit coupling and by correlation, which are left out, so the figures for any edge that is made of them are only a rough guide.", "Coordinates of k are in the reciprocal axes of the conventional cell.", "The remaining notes are on the crystal's structure and ground state.", "Nearly all the compounds of Am from which the hull is built are copies of like elements' compounds, so a missing competing phase is likelier than usual.", "A partly filled 5f shell has several states in r²SCAN, and a calculation can end in one that is up to 0.1 eV per atom above the lowest, with another gap and another ranking of the magnetic orders. In our tests against measurement, r²SCAN bound trivalent americium too weakly, by about 0.8 eV for each Am atom, and tetravalent by 0.4. So it can make americium divalent where it really isn't.", "The ground state's moments on americium are the spins alone, without the orbital moments that spin–orbit coupling brings. In trivalent americium, the usual kind, the orbital moment cancels the spin, so americium may really have no moment.", "r²SCAN puts the filled 5f levels of americium too high and the empty ones too low, so the real gap may be much wider than r²SCAN's, as it was by 1.5 to 2 eV in our tests of three dioxides.", "The ground state's two gaps alone don't show whether spin–orbit coupling has inverted the bands.", "r²SCAN+U can choose the wrong magnetic order, or give one to a crystal that really has none."], "caution": "Some of these results are doubtful; see the notes after them.", "structure": {"cell": {"a": 7.322, "b": 7.381, "c": 10.323}, "sites": [["Cr", "4c", 0.25, 0.25, 0.25], ["Am", "4a", 0, 0, 0], ["Am", "4d", 0.25, 0.25, 0.75], ["Sb", "4b", 0, 0, 0.5], ["O", "4e", 0, 0.25, 0.1636], ["O", "4e", 0, 0.25, 0.5769], ["O", "4e", 0, 0.25, 0.8723], ["O", "16j", 0.1998, 0.0437, 0.3748]], "relaxed_in": "r²SCAN+U (U = 1 eV on Cr)", "starting_structure": "a guess, made by putting other elements into another crystal's structure, with its cell estimated from like compounds, by learned potentials and a fit to DFT's volumes"}, "values": {"electron_mass_mₑ": 4.2, "electron_masses_by_direction_mₑ": {"along b": 3.6, "along a": 3.7, "along c": 6.1}, "electron_density_of_states_mass_mₑ": 3.2, "effective_density_of_conduction_states_at_300_K_per_cm3": 1.4e+20, "conduction_bottom_at": "zone-boundary point k = (0.5, 0, 0.5)", "distance_to_the_next_conduction_band_of_its_spin_eV": 0.14, "distance_to_the_conduction_bottom_of_the_other_spin_eV": 1.06, "hole_mass_mₑ": 2.7, "hole_masses_by_direction_mₑ": {"along b": 1.2, "along c": 4.7, "along a": 9.2}, "hole_density_of_states_mass_mₑ": 2.5, "effective_density_of_valence_states_at_300_K_per_cm3": 1e+20, "valence_top_at": "Γ", "distance_to_the_next_valence_band_of_its_spin_eV": 0.1, "distance_to_the_valence_top_of_the_other_spin_eV": 0.91}, "ground_state": {"method": "r²SCAN+U", "program": "dft", "energy_above_hull_meV_per_atom": 0, "magnetic_order": "ferrimagnetic"}, "notes_on_the_results": {"notes": ["The gap of these bands, 0.22 eV, is well under HSE06's, 2.38, so their edges may be other states than the real ones, or have other shapes.", "The real crystal may be a metal, without these band edges."]}, "run_times": {"this_property": ["r²SCAN+U single point with band energies, 5 runs (22 atoms, 5×5×5 k-mesh, spin-polarised): from 33 s (bands at 38 k-points) to 7.2 min (bands at 320 k-points) on 16 vCPUs, summing to 16 min.", "BoltzTraP2, band interpolation and Boltzmann transport (22 atoms, 8 bands, 438 irreducible k-points): 4 s on 4 vCPUs (AMD EPYC).", "Together these used 4.2 vCPU-hours."]}}